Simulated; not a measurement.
{"formula": "Rb7Th2P6Se21", "space_group": "P-1", "property": "relaxed structure and formation energy", "method": {"name": "r²SCAN+rVV10", "program": "our DFT code"}, "notes": ["A learned potential took the relaxation's first steps, and DFT finished it. No distortion of lower symmetry was looked for, except any that an order of spins or orbitals brings, so the crystal may be unstable against one.", "The values with spin–orbit coupling rest on a further run, with no atom moved. All the others leave it out. In our tests on ThN and ThTe, the coupling raised the formation energy by 0.01 eV per atom in our DFT code, but by 0.06 and 0.03 in VASP.", "The hull is built from a list of measured and predicted phases of these elements, in the same method. Most of those were relaxed by a learned potential and then loosely by DFT, which in a few left the potential's cell as it was.", "In our tests the cohesive energies of Th to Cm missed by up to 1 eV per atom.", "A label such as Rb1 counts that element's sites, in the structure's order.", "The formation energy is relative to bcc Rb, fcc Th, black P (measured enthalpies usually start from red P or else from white P, which lies higher) and trigonal Se.", "Our list of phases has no other structure of this formula, so none was compared.", "Thorium has no stable isotope, so this crystal is radioactive.", "The gap in r²SCAN+rVV10 is typically 20 to 30% too narrow, by our tests."], "values": {"formation_energy_eV_per_atom": -0.972, "energy_above_hull_meV_per_atom": 0, "cohesive_energy_eV_per_atom": 3.65, "band_gap_eV": 1.37, "gap_is_direct": false, "least_direct_gap_eV": 1.41, "density_g_per_cm3": 4.39, "volume_Å3_per_atom": 30.54, "magnetic_order": "none", "formation_energy_with_spin_orbit_eV_per_atom": -0.971, "band_gap_with_spin_orbit_eV": 1.36, "least_direct_gap_with_spin_orbit_eV": 1.4, "dimensions_of_bonding": 3, "is_polar": false, "nearest_neighbours_Å": {"P–Se": 2.13, "Th–Se": 2.94, "Rb–Se": 3.33}, "neighbours": {"Rb1": "7 Se at 3.35 to 3.71 Å [1 more Se at 4.36 Å]", "Rb2": "10 Se at 3.33 to 4.20 Å [1 more Se at 4.73 Å]", "Rb3": "9 Se at 3.47 to 4.13 Å [1 more Se at 4.77 Å]", "Rb4": "8 Se at 3.36 to 4.19 Å [1 more Se at 4.34 Å]", "Rb5": "10 Se at 3.36 to 3.80 Å", "Rb6": "11 Se at 3.49 to 4.21 Å [1 more Se at 4.72 Å]", "Rb7": "9 Se at 3.48 to 4.08 Å [1 more Se at 4.50 Å]", "Th1": "9 Se at 2.99 to 3.45 Å", "Th2": "8 Se at 2.94 to 3.32 Å", "P1, P3 and P5": "3 Se at 2.13 to 2.22 Å and 1 P at 2.22 to 2.25 Å", "P2, P4 and P6": "4 Se at 2.15 to 2.26 Å", "Se1, Se3, Se13 and Se14": "1 P at 2.13 to 2.17 Å and 4 Rb at 3.33 to 3.88 Å", "Se2 and Se7": "1 P at 2.22 to 2.25 Å, 1 Th at 3.01 to 3.12 Å and 2 Rb at 3.53 to 3.75 Å", "Se4, Se6, Se8, Se10, Se12, Se15, Se16, Se17, Se18 and Se21": "1 P at 2.16 to 2.22 Å, 1 Th at 2.98 to 3.32 Å and 3 Rb at 3.42 to 4.20 Å", "Se5": "1 P at 2.16 Å and 4 Rb at 3.36 to 4.04 Å", "Se9": "1 P at 2.19 Å and 5 Rb (4 at 3.35 to 3.61 and 1 at 4.21 Å)", "Se11 and Se20": "1 P at 2.22 to 2.26 Å, 2 Th at 3.11 to 3.45 Å and 1 Rb at 3.54 to 3.70 Å", "Se19": "1 P at 2.22 Å, 1 Th at 2.94 Å and 3 Rb (1 at 3.53, 1 at 3.67 and 1 at 3.86 Å)"}, "shortest_distances_of_other_pairs_Å": {"Th–P": 3.63, "Rb–P": 3.74}, "lowest_mixture_of_other_formulas": [{"formula": "Rb4Th2(P2Se6)3", "space_group": "P-1", "share_of_atoms": 0.556, "formation_energy_eV_per_atom": -0.901, "structure_is_from": "the Materials Project"}, {"formula": "Rb4P2Se6", "space_group": "P2_1/c", "share_of_atoms": 0.222, "formation_energy_eV_per_atom": -0.981, "structure_is_by_analogy": true}, {"formula": "Rb4P2Se9", "space_group": "C2/c", "share_of_atoms": 0.139, "formation_energy_eV_per_atom": -0.794, "structure_is_from": "the Materials Project"}, {"formula": "RbTh2Se6", "space_group": "Immm", "share_of_atoms": 0.083, "formation_energy_eV_per_atom": -1.696, "structure_is_from": "the Materials Project"}], "energy_above_that_mixture_meV_per_atom": -2}, "structure": {"cell": {"a": 11.493, "b": 12.237, "c": 16.205, "alpha": 86.9, "beta": 75.06, "gamma": 88.41}, "sites": [["Rb", "2i", 0.0172, 0.4944, 0.1771], ["Rb", "2i", 0.086, 0.6698, 0.4077], ["Rb", "2i", 0.1353, 0.8001, 0.9856], ["Rb", "2i", 0.2211, 0.8122, 0.6841], ["Rb", "2i", 0.2319, 0.9904, 0.2516], ["Rb", "2i", 0.4337, 0.3312, 0.1029], ["Rb", "2i", 0.4658, 0.491, 0.6524], ["Th", "2i", 0.3004, 0.139, 0.5076], ["Th", "2i", 0.3547, 0.1854, 0.8518], ["P", "2i", 0.0718, 0.2768, 0.3481], ["P", "2i", 0.0929, 0.1581, 0.7504], ["P", "2i", 0.2445, 0.3527, 0.3554], ["P", "2i", 0.2764, 0.4806, 0.9183], ["P", "2i", 0.4149, 0.9641, 0.9944], ["P", "2i", 0.4227, 0.8543, 0.4086], ["Se", "2i", 0.0692, 0.6012, 0.6119], ["Se", "2i", 0.066, 0.1395, 0.444], ["Se", "2i", 0.077, 0.7577, 0.206], ["Se", "2i", 0.0835, 0.0543, 0.6453], ["Se", "2i", 0.0963, 0.2296, 0.2178], ["Se", "2i", 0.1327, 0.0601, 0.8595], ["Se", "2i", 0.1532, 0.3372, 0.9353], ["Se", "2i", 0.2289, 0.3781, 0.4924], ["Se", "2i", 0.2507, 0.6062, 0.823], ["Se", "2i", 0.2386, 0.9099, 0.4667], ["Se", "2i", 0.2605, 0.2557, 0.6929], ["Se", "2i", 0.2748, 0.0908, 0.0334], ["Se", "2i", 0.278, 0.4956, 0.2721], ["Se", "2i", 0.2793, 0.554, 0.0351], ["Se", "2i", 0.3815, 0.2193, 0.3229], ["Se", "2i", 0.4017, 0.8151, 0.0741], ["Se", "2i", 0.4177, 0.7749, 0.2913], ["Se", "2i", 0.4415, 0.9431, 0.8569], ["Se", "2i", 0.454, 0.4007, 0.8647], ["Se", "2i", 0.4575, 0.0022, 0.6143], ["Se", "2i", 0.4806, 0.7328, 0.4967]], "relaxed_in": "r²SCAN+rVV10", "before_relaxation": {"source": "a calculated one from the Materials Project", "space_group": "P-1", "cell": {"a": 11.826, "b": 12.662, "c": 16.538, "alpha": 86.77, "beta": 75.68, "gamma": 86.86}, "sites": [["Rb", "2i", 0.0263, 0.4964, 0.1763], ["Rb", "2i", 0.0883, 0.6643, 0.4088], ["Rb", "2i", 0.1366, 0.7914, 0.9896], ["Rb", "2i", 0.2134, 0.8061, 0.6778], ["Rb", "2i", 0.2263, 0.9913, 0.2512], ["Rb", "2i", 0.433, 0.3306, 0.1054], ["Rb", "2i", 0.4595, 0.4845, 0.6542], ["Th", "2i", 0.3012, 0.138, 0.5098], ["Th", "2i", 0.3577, 0.1835, 0.8508], ["P", "2i", 0.077, 0.2793, 0.351], ["P", "2i", 0.0995, 0.1568, 0.7485], ["P", "2i", 0.2473, 0.3477, 0.3597], ["P", "2i", 0.28, 0.4749, 0.9146], ["P", "2i", 0.4184, 0.965, 0.9923], ["P", "2i", 0.4266, 0.8608, 0.4069], ["Se", "2i", 0.0617, 0.5982, 0.6128], ["Se", "2i", 0.0674, 0.1468, 0.448], ["Se", "2i", 0.0694, 0.759, 0.2119], ["Se", "2i", 0.0937, 0.0536, 0.6443], ["Se", "2i", 0.0997, 0.2328, 0.2224], ["Se", "2i", 0.1403, 0.0681, 0.8598], ["Se", "2i", 0.1636, 0.3343, 0.9324], ["Se", "2i", 0.2314, 0.3717, 0.4951], ["Se", "2i", 0.2409, 0.5965, 0.8231], ["Se", "2i", 0.2453, 0.9194, 0.4626], ["Se", "2i", 0.2622, 0.2487, 0.6922], ["Se", "2i", 0.2773, 0.0894, 0.028], ["Se", "2i", 0.286, 0.4871, 0.2777], ["Se", "2i", 0.2866, 0.5477, 0.0294], ["Se", "2i", 0.3781, 0.212, 0.3291], ["Se", "2i", 0.4108, 0.8168, 0.0694], ["Se", "2i", 0.4221, 0.7851, 0.2893], ["Se", "2i", 0.4467, 0.9469, 0.8563], ["Se", "2i", 0.4542, 0.3946, 0.8575], ["Se", "2i", 0.4586, 0.001, 0.6121], ["Se", "2i", 0.4883, 0.7392, 0.4914]]}}, "notes_on_the_results": {"notes": ["Its formula gives only the ratio of its atoms. Judged by their distances, some form P2Se6 groups.", "Through its 9 Se, Th1 shares edges with 1 Th and 4 P, and corners with 1 Th and 1 P. Through its 8 Se, Th2 shares edges with 3 P, and corners with 1 Th and 2 P. Through its 3 to 4 Se, each P shares edges with 0 to 2 Th, and a corner with 0 to 1 Th. That count leaves out Rb.", "The relaxed crystal is itself among the listed phases, one from the Materials Project, and the Materials Project or the COD lists a sample in its space group.", "No moments survive from a start with parallel spins.", "The band gap is indirect, from a point near k = (0.4, −0.22, 0.6) to the zone-boundary point k = (0.5, 0.5, 0). At their nearest, the two edges' k-points lie 0.22 Å⁻¹ apart. The least direct gap lies at a point near k = (−0.39, 0.36, 0.22). Here k is in the reciprocal axes of the conventional cell."], "on_the_method": {"known_error": "On compounds with a large volume per atom in our tests, it missed measured formation enthalpies by 0.06 eV per atom and volumes by 1.7% on average. Its competing phases and elements may have used any of our builds. Put on one zero, their energies agreed within 0.13 meV per atom in nine of ten, but about one magnetic run in fifty ended in another state."}}, "run_times": {"relaxation_and_ground_state": ["The learned potential PET-MAD, first guess at the structure, which DFT may not use (72 atoms): 19 s on 4 vCPUs (AMD EPYC).", "Our DFT code, r²SCAN+rVV10 single point, 3 runs (72 atoms): from 38 s (4 k-points) to 80 s (24 k-points) on 16 vCPUs (Intel Xeon), summing to 3.0 min.", "Our DFT code, r²SCAN+rVV10 relaxation (72 atoms, 6 k-points, 8 steps): 1.8 min on 16 vCPUs (Intel Xeon).", "Our DFT code, r²SCAN+rVV10 single point with band energies, 3 runs (72 atoms, 6 k-points): from 1.8 min (bands at 30 k-points) to 4.9 min (bands at 52 k-points) on 16 vCPUs (Intel Xeon), summing to 10 min.", "Our DFT code, r²SCAN+rVV10+SOC single point with band energies (72 atoms, 4 k-points, bands at 15 k-points): 8.0 min on 16 vCPUs (Intel Xeon).", "Together these used 6.2 vCPU-hours."]}}